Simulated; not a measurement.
{"formula": "BiTiSbO6", "space_group": "P312", "property": "band gap under pressure", "method": {"name": "r²SCAN, from cells of slightly less and more volume with the shape and atoms relaxed, at 0 K", "program": "dft", "known_error": "In our tests of r²SCAN on nine mostly stiff crystals without moments, the gap's dE/d ln V was on average 1.0 eV from the measured one and its dE/dP 7 meV per GPa, though a soft crystal's error per GPa can be many times that."}, "notes": ["The slopes leave out spin–orbit coupling, which can change them.", "The remaining notes are on the crystal's structure and ground state.", "With spin–orbit coupling a gap in r²SCAN is usually too narrow, so it needn't be nearer the real one than the gap without."], "structure": {"cell": {"a": 5.231, "c": 4.961}, "sites": [["Bi", "1a", 0, 0, 0], ["Ti", "1d", "1/3", "2/3", 0.5], ["Sb", "1f", "2/3", "1/3", 0.5], ["O", "6l", 0.0022, 0.3715, 0.2825]], "relaxed_in": "r²SCAN", "starting_structure": "a calculated one, made by putting other elements into a structure from the Materials Project or the Crystallography Open Database and relaxing it with the learned potential PET-OMat"}, "values": {"gap_slope_with_pressure_meV_per_GPa": -19.7, "gap_slope_with_log_volume_eV": 2.82, "least_direct_gap_slope_with_log_volume_eV": 2.82, "hydrostatic_bulk_modulus_GPa": 143}, "ground_state": {"method": "r²SCAN", "program": "dft", "energy_above_hull_meV_per_atom": 27, "band_gap_eV": 2.21, "band_gap_with_spin_orbit_eV": 2.08, "magnetic_order": "none"}, "notes_on_the_results": {"notes": ["With 2% less and more volume (steps of 0.02 in ln V), and the shape and atoms relaxed, the pressure changes by +2.97 and −2.76 GPa, which is a bulk modulus of 143 GPa. Each 1% of volume changes a by 0.20% and c by 0.59%.", "The r²SCAN gap changes by −57 meV when squeezed and by +55 meV when stretched, so dE/d ln V is 2.82 eV and dE/dP is −19.7 meV per GPa.", "The gap stays direct, so the least direct gap has nearly the same slope.", "The remaining notes are on the crystal's structure and ground state.", "Without spin–orbit coupling, a wide gap in r²SCAN of an oxide of Bi is typically within about 10% of the measured edge of absorption."]}, "run_times": {"this_property": ["r²SCAN relaxation in a fixed cell, 5 runs (9 atoms, 392 k-points): from 4 s (1 step) to 16 s (4 steps) on 16 vCPUs (AMD EPYC), summing to 49 s.", "r²SCAN single point with band energies, 3 runs (9 atoms, 96 k-points): from 9 s (bands at 34 k-points) to 9 s (bands at 38 k-points) on 4 vCPUs (AMD EPYC), summing to 27 s.", "Together these used 15 vCPU-minutes."]}}